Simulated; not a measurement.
{"formula": "EuRhIn", "space_group": "Pnma", "property": "magnetic ground state among collinear orders", "method": {"name": "r²SCAN", "program": "dft", "known_error": "On compounds whose moments are Eu's in our tests, it told rightly whether a magnet has a net moment or is an antiferromagnet in 40 of 65, gave a net moment to 25 of the 51 antiferromagnets, and gave moments to all 6 that have no magnetic order. Its competing phases and elements may have used one too. Put on one zero, their energies agreed within 0.13 meV per atom in nine of ten, but about one magnetic run in fifty ended in another state."}, "notes": ["The moments are spins alone, and a site's is that within a sphere whose radius is about 0.4 of its atom's shortest bond.", "The polarisation is averaged over about 0.1 eV.", "Eu's filled 4f levels lie too high, and can add states of one spin at the Fermi level, so the polarisation may be far too large.", "r²SCAN puts Eu's filled 4f levels too high, which narrows the gap of a compound of divalent Eu or closes it, and its volume can be 5% too small.", "r²SCAN can choose the wrong magnetic order in a metal."], "caution": "Some of these results are doubtful; see the notes after them.", "structure": {"cell": {"a": 7.371, "b": 4.327, "c": 8.475}, "sites": [["Eu", "4c", 0.0295, 0.25, 0.1769], ["Rh", "4c", 0.2715, 0.25, 0.8722], ["In", "4c", 0.1444, 0.25, 0.5628]], "relaxed_in": "r²SCAN", "starting_structure": "a calculated one from the Materials Project"}, "values": {"magnetic_order": "ferromagnetic", "kind_of_order_is_decided_in_this_method": true, "net_moment_μB_per_formula_unit": 6.96, "magnetisation_T": 1.2, "site_moments_μB": {"Eu": 6.76, "Rh": -0.12}, "spin_polarisation_at_fermi_level_percent": 43, "list_of_orders": [{"order": "parallel spins", "energy_meV_per_magnetic_atom": 0}, {"order": "spins opposed in 1/4 of the Eu–Eu pairs at 3.72 Å and half at 3.89 Å", "energy_meV_per_magnetic_atom": 7.5}, {"order": "spins opposed in none of the Eu–Eu pairs at 3.72 Å and half at 3.89 Å", "energy_meV_per_magnetic_atom": 7.6}, {"order": "spins opposed in half of the Eu–Eu pairs at 3.72 Å and all at 3.89 Å", "energy_meV_per_magnetic_atom": 8.2}, {"order": "spins opposed in all of the Eu–Eu pairs at 3.72 Å and half at 3.89 Å", "energy_meV_per_magnetic_atom": 10.4}]}, "measured": ["The measured magnetic order is ferromagnetic, at low temperature (Pottgen et al., Journal of Solid State Chemistry, 1999).", "The measured net moment is 6.7 ± 0.1 μB per formula unit, in a field of 5.5 T, at 4 K, from the magnetisation (Pottgen et al., Journal of Solid State Chemistry, 1999).", "A real order can be non-collinear, or repeat over a longer distance than any of the few arrangements that are calculated.", "A measured moment includes the orbital part, which a calculation without spin–orbit coupling leaves out.", "Measured: net moment 2.23 μB/atom (give or take 0.1, in a field of 5.5 T, at 4 K, from the magnetisation).", "Measured: saturation moment per atom 2.233 μB (4 K, magnetisation at 5.5 T)."], "ground_state": {"method": "r²SCAN", "program": "dft", "energy_above_hull_meV_per_atom": 0}, "notes_on_the_results": {"notes": ["By their coarse meshes of k-points, the list's energies can be several meV off.", "Learned potentials relaxed some other structures of this formula and put them higher, and DFT didn't calculate them, so one may still be lower.", "This is the lowest state found from 11 collinear starts. The list's distances and energies, per Eu, are from rougher runs with fewer k-points, on the structure relaxed from parallel spins. With the full k-points, and relaxed only where that promised a gain, the best other state lies 7.7 meV per Eu higher. The list leaves out further states, from +10.2 up."]}}